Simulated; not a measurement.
{"formula": "CaScInGa", "space_group": "P4mm", "property": "plasma frequency and Fermi velocity", "method": {"name": "r²SCAN", "program": "The DFT code and BoltzTraP2 26.3.1", "known_error": "In our tests on 28 metals, its plasma frequencies missed the measured ones by 13% in the median and were mostly too high, most of all in the magnets Fe and FeSn, at 1.7 and 2.6 times the measured."}, "notes": ["BoltzTraP2 interpolated the bands from 216 irreducible k-points. The sums over the Fermi surface are at 300 K, without spin–orbit coupling. The plasma frequency is Drude's, unscreened. All electrons are taken to have one mean free path λ, which isn't calculated. Correlations that make electrons heavier are left out."], "values": {"plasma_frequency_eV": 4.54, "rms_fermi_velocity_1e5_m_per_s": 6.16, "resistivity_times_mean_free_path_1e-16_ohm_m2": 15.7, "lowest_plasma_frequency_eV": 4.43, "highest_plasma_frequency_eV": 4.76, "resistivity_times_mean_free_path_along_best_axis_1e-16_ohm_m2": 13.2, "resistivity_times_mean_free_path_along_worst_axis_1e-16_ohm_m2": 17.3}, "structure": {"cell": {"a": 3.538, "c": 7.391}, "sites": [["Ca", "1a", 0, 0, 0], ["Sc", "1a", 0, 0, 0.4641], ["In", "1b", 0.5, 0.5, 0.7092], ["Ga", "1b", 0.5, 0.5, 0.2626]], "relaxed_in": "r²SCAN", "starting_structure": "a calculated one from the Alexandria database"}, "ground_state": {"method": "r²SCAN", "program": "dft", "energy_above_hull_meV_per_atom": 91, "magnetic_order": "none"}, "notes_on_the_results": {"notes": ["The plasma frequency is 4.43 eV in the ab plane and 4.76 along c, with a root mean square of 4.54. On their own k-mesh, these sums have 0.48 states per eV and atom at the Fermi level.", "The resistivity times λ is 17.3 × 10⁻¹⁶ Ω m² in the ab plane and 13.2 along c, with a harmonic mean of 15.7."]}, "run_times": {"this_property": ["r²SCAN single point with band energies, 3 runs (4 atoms, 486 k-points): from 11 s (bands at 90 k-points) to 36 s (bands at 320 k-points) on 4 vCPUs (Intel Xeon), summing to 63 s.", "BoltzTraP2, band interpolation and Boltzmann transport, 2 runs (4 atoms, 5 bands): 12 s (90 irreducible k-points) and 13 s (216 irreducible k-points) on 4 vCPUs (AMD EPYC).", "Together these used 5.9 vCPU-minutes."]}}